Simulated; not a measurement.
{"formula": "Sr2CaPd4Sn3", "space_group": "P-4m2", "property": "Bader charges", "method": {"name": "r²SCAN, with Bader's analysis of the density", "program": "our DFT code", "known_error": "In our tests on over 100 crystals, our DFT code's and VASP's mean charges of an element differed by 0.01 e in the median, and by about 0.3 e at most, in perchlorates, where our DFT code's match a calculation with all the electrons."}, "notes": ["Sites are numbered by element in the order of the structure's list, and are given only where an element's atoms differ by 0.05 e or more.", "A Bader charge is not an oxidation state: in a salt it's usually smaller, and in an alloy it also counts how the atoms share the space.", "Our own script averages the atoms' charges, and gives any maximum of the density on a bond between two like atoms of a non-metal or metalloid to those atoms.", "Electrons between the atoms, as in an electride, count as an atom's unless the density has a maximum there.", "The values leave out spin–orbit coupling."], "values": {"mean_charges_e": {"Sr": 1.42, "Ca": 1.31, "Pd": -0.99, "Sn": -0.06}, "charges_of_unlike_sites_e": {"Pd1": -0.78, "Pd2": -0.79, "Pd3": -1.19, "Sn1": -0.42, "Sn2": 0.12}, "mean_basin_volumes_Å3": {"Sr": 20.3, "Ca": 14.1, "Pd": 26.5, "Sn": 26.6}}, "structure": {"cell": {"a": 4.655, "c": 11.114}, "sites": [["Sr", "2g", 0, 0.5, 0.2699], ["Ca", "1a", 0, 0, 0], ["Pd", "1c", 0.5, 0.5, 0.5], ["Pd", "1d", 0, 0, 0.5], ["Pd", "2g", 0, 0.5, 0.8567], ["Sn", "1b", 0.5, 0.5, 0], ["Sn", "2g", 0, 0.5, 0.6192]], "relaxed_in": "r²SCAN", "starting_structure": "a calculated one from the Alexandria database"}, "ground_state": {"method": "r²SCAN", "program": "our DFT code", "energy_above_hull_meV_per_atom": 28, "magnetic_order": "none"}, "run_times": {"this_property": ["Our DFT code, r²SCAN single point with Bader charges (10 atoms, 384 k-points): 47 s on 4 vCPUs (AMD EPYC)."]}}